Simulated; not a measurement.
{"material": "amorphous Al₅₀Mg₂₉Si₂₁ oxide", "family": "silicate glasses and oxynitrides", "design": {"base": "Al", "second": "Si", "second_percent": 21, "third": "Mg", "third_percent": 29, "fourth": null, "fourth_percent": 0, "nitrogen": 0}, "nominal_atomic_percent": {"Al": 20.33, "Mg": 11.79, "O": 59.35, "Si": 8.54}, "method": "One cell of this glass, which learned potentials quenched from the melt and DFT then relaxed. One cell's values scatter about the glass's. Springs kept the hot anions from pairing. So fast a quench leaves more disorder than a real glass has, and the composition may really crystallise or unmix. VASP then calculated the cells in r²SCAN+rVV10 at one k-point, without spin. A cell counts as relaxed if no force is over 0.15 eV/Å. A learned potential proposes how the ions follow a strain or a field, and directions in which it slides are pinned. That can leave one cell's modulus a fifth too high. The moduli are Voigt's averages, an upper bound. Neighbours are counted within 1.32 times the cation's usual distance to its three nearest anions, and their means are over the cations. The mean bond length averages each kind of bond's median. The formation energy is from the elements' crystals and molecules, whose runs had their own cutoff and k-meshes, with no correction. The electrons' responses are plain r²SCAN's. The spectrum is of independent electrons on a finer mesh, with the empty bands raised by HSE06's shift. Tauc's line is fitted where α is 30,000 to 200,000 per cm, and no gap is given where it ends well below the cells' lowest transitions. The index is at 633 nm, from ε∞ in a finite field, with that spectrum's dispersion.", "check_against_measurements": {"summary": "Against measurements on dense films and bulk glasses of oxides and oxynitrides, this method's mean error, and its root-mean-square error in a change, were: density 1% low and 5% (45 cases); Young's modulus 18% low and 21% (29 cases); index 1% high and 3% (34 cases); dielectric constant κ 3% low and 37% (76 cases); Tauc gap 13% low and 23% (31 cases, and 1 with no value). Over amorphous materials of all sorts, they were 1% high and 2% for 50 bond lengths, and 1% high and 13% for 53 coordination numbers. No formation energy or thermal conductivity was compared.", "properties": {"density": {"bar": "met", "least_change_taken_as_resolved": "12%"}, "Young's modulus": {"bar": "missed, with an error in a change of 21% (23% among films), against a bar of 11% and 64% for predicting no change", "least_change_taken_as_resolved": "26%"}, "refractive index": {"bar": "missed, with an error in a change of 4.1% among films, against a bar of 3.5% and 19% for predicting no change", "least_change_taken_as_resolved": "7%"}, "dielectric constant κ": {"bar": "missed, with an error in a change of 37% (45% among films), against a bar of 15% and 90% for predicting no change", "least_change_taken_as_resolved": "57%"}, "Tauc gap": {"bar": "missed, with an error in a change of 23%, against a bar of 9% and 39% for predicting no change", "least_change_taken_as_resolved": "26%"}, "mean bond length": {"bar": "missed, with an error in a change of 2.7% among films, against a bar of 2% and 22% for predicting no change", "least_change_taken_as_resolved": "4%"}, "mean coordination number": {"bar": "missed, with an error in a change of 13% (15% among films), against a bar of 10% and 69% for predicting no change", "least_change_taken_as_resolved": "17%"}}}, "atoms_in_the_cell": {"Al": 20, "Mg": 11, "O": 57, "Si": 8}, "density_g_per_cm3": 3.017, "youngs_modulus_gpa": 133.731, "mean_coordination": 4.513, "mean_bond_length_angstrom": 1.846, "formation_energy_ev_per_atom": -3.104, "bulk_modulus_gpa": 105.592, "shear_modulus_gpa": 51.877, "failures": [], "structure_from_the_learned_potential": {"cubic_cell_side_angstrom": 10.241, "positions_angstrom": {"Al": [[8.277, 9.832, 7.453], [10.108, 2.563, 7.294], [3.573, 3.712, 1.631], [4.591, 9.29, 4.806], [5.05, 7.966, 0.402], [4.766, 6.579, 3.26], [3.235, 5.784, 9.148], [4.261, 2.811, 8.983], [9.765, 7.346, 6.232], [7.67, 1.763, 6.12], [0.761, 6.655, 1.08], [2.537, 1.429, 6.618], [0.477, 3.846, 2.114], [4.007, 5.952, 6.181], [6.588, 6.104, 9.994], [6.56, 3.071, 0.798], [2.736, 8.53, 2.384], [9.227, 4.441, 5.501], [1.468, 2.876, 9.484], [8.91, 9.676, 4.317]], "Mg": [[8.493, 2.268, 3.221], [2.461, 8.476, 7.307], [5.469, 9.6, 7.771], [1.592, 6.205, 4.255], [0.78, 5.593, 8.069], [7.22, 7.241, 4.285], [7.847, 3.875, 8.573], [0.707, 0.586, 1.919], [8.348, 8.789, 1.26], [5.296, 4.007, 3.944], [8.099, 5.098, 2.355]], "O": [[6.778, 7.678, 0.554], [6.216, 2.727, 5.462], [1.119, 7.879, 5.41], [1.747, 10.143, 6.237], [4.077, 2.572, 2.906], [8.387, 3.47, 6.747], [1.892, 3.514, 1.0], [4.888, 0.534, 1.399], [1.572, 7.288, 2.504], [5.563, 6.391, 6.736], [8.987, 8.961, 5.958], [10.058, 7.324, 7.998], [2.429, 9.914, 1.306], [4.279, 4.227, 5.844], [4.864, 3.226, 0.383], [7.447, 5.848, 8.492], [7.688, 2.209, 9.894], [9.987, 5.441, 1.772], [5.243, 0.486, 4.061], [2.905, 9.265, 3.999], [1.507, 4.329, 3.624], [9.148, 1.146, 7.096], [10.22, 3.837, 8.662], [4.438, 9.317, 9.656], [8.198, 1.0, 4.583], [4.238, 7.813, 1.912], [4.149, 1.924, 7.252], [1.735, 6.172, 9.938], [3.226, 1.484, 9.715], [0.279, 3.102, 5.603], [7.006, 8.342, 7.715], [7.123, 4.724, 0.636], [6.402, 5.685, 3.41], [5.502, 7.995, 4.173], [8.331, 8.437, 3.229], [2.981, 4.034, 8.914], [2.855, 6.397, 7.495], [0.406, 9.885, 3.787], [8.662, 4.12, 3.92], [0.331, 1.618, 0.005], [3.502, 6.448, 4.605], [9.097, 3.096, 1.509], [1.55, 9.022, 8.907], [8.07, 6.533, 5.985], [6.545, 2.318, 2.427], [10.006, 7.966, 0.437], [4.803, 6.41, 9.748], [9.028, 9.535, 9.026], [4.16, 5.115, 2.404], [5.741, 3.5, 8.099], [6.785, 0.588, 7.144], [0.574, 2.187, 3.091], [2.546, 2.094, 5.013], [1.5, 2.09, 7.823], [4.15, 9.163, 6.49], [8.879, 0.508, 1.524], [0.185, 5.669, 5.956]], "Si": [[9.045, 1.783, 0.506], [7.003, 6.806, 7.223], [1.333, 2.886, 4.38], [5.158, 3.1, 6.607], [5.172, 1.388, 2.774], [3.66, 0.221, 0.349], [1.493, 9.368, 4.862], [0.056, 8.54, 9.138]]}}, "structure_relaxed_by_dft": {"cubic_cell_side_angstrom": 10.227, "positions_angstrom": {"Al": [[8.263, 9.824, 7.439], [10.098, 2.557, 7.283], [3.562, 3.713, 1.626], [4.583, 9.286, 4.805], [5.043, 7.96, 0.398], [4.757, 6.575, 3.25], [3.227, 5.776, 9.14], [4.259, 2.816, 8.974], [9.758, 7.338, 6.232], [7.66, 1.768, 6.105], [0.757, 6.648, 1.082], [2.541, 1.412, 6.611], [0.468, 3.834, 2.105], [3.996, 5.95, 6.174], [6.576, 6.093, 9.98], [6.552, 3.06, 0.788], [2.731, 8.522, 2.387], [9.213, 4.433, 5.491], [1.481, 2.849, 9.473], [8.904, 9.66, 4.314]], "Mg": [[8.482, 2.262, 3.204], [2.462, 8.467, 7.321], [5.455, 9.6, 7.768], [1.589, 6.193, 4.243], [0.784, 5.579, 8.055], [7.206, 7.231, 4.281], [7.874, 3.881, 8.576], [0.696, 0.573, 1.915], [8.331, 8.767, 1.275], [5.274, 4.012, 3.936], [8.081, 5.099, 2.351]], "O": [[6.77, 7.665, 0.557], [6.211, 2.731, 5.447], [1.108, 7.857, 5.392], [1.731, 10.12, 6.239], [4.067, 2.572, 2.9], [8.373, 3.467, 6.734], [1.886, 3.503, 0.996], [4.879, 0.53, 1.391], [1.563, 7.282, 2.506], [5.553, 6.383, 6.726], [8.98, 8.952, 5.956], [10.063, 7.326, 7.994], [2.418, 9.904, 1.313], [4.261, 4.224, 5.846], [4.855, 3.222, 0.388], [7.443, 5.845, 8.481], [7.674, 2.196, 9.868], [9.967, 5.432, 1.765], [5.245, 0.483, 4.053], [2.905, 9.25, 3.999], [1.507, 4.322, 3.614], [9.135, 1.146, 7.082], [10.202, 3.825, 8.653], [4.423, 9.306, 9.637], [8.195, 1.0, 4.571], [4.23, 7.806, 1.909], [4.144, 1.924, 7.249], [1.73, 6.171, 9.928], [3.21, 1.497, 9.707], [0.284, 3.102, 5.6], [7.0, 8.341, 7.7], [7.119, 4.71, 0.628], [6.394, 5.676, 3.404], [5.493, 7.988, 4.17], [8.344, 8.401, 3.238], [2.971, 4.031, 8.898], [2.85, 6.396, 7.489], [0.406, 9.875, 3.779], [8.665, 4.111, 3.902], [0.341, 1.598, 0.005], [3.497, 6.44, 4.594], [9.085, 3.083, 1.488], [1.56, 9.029, 8.92], [8.063, 6.525, 5.976], [6.54, 2.312, 2.416], [9.991, 7.964, 0.446], [4.796, 6.405, 9.728], [9.017, 9.539, 9.011], [4.153, 5.116, 2.391], [5.744, 3.498, 8.092], [6.77, 0.591, 7.122], [0.566, 2.181, 3.084], [2.546, 2.074, 5.004], [1.501, 2.08, 7.81], [4.136, 9.162, 6.488], [8.858, 0.495, 1.525], [0.185, 5.656, 5.96]], "Si": [[9.033, 1.763, 0.491], [6.994, 6.8, 7.214], [1.335, 2.877, 4.373], [5.155, 3.098, 6.599], [5.166, 1.387, 2.766], [3.641, 0.222, 0.344], [1.489, 9.351, 4.856], [0.06, 8.544, 9.136]]}}, "run_times": ["melt and quench on the learned potential PET-MAD-S 1.6 (with VASP's single points, to correct its pressure), 6 runs (96 to 101 atoms): 6,703 to 12,867 s each on 4 vCPUs (AMD EPYC).", "r²SCAN+rVV10 relaxation in VASP, 6 runs (96 to 101 atoms): 179 to 670 s each on 16 vCPUs (AMD EPYC, Intel Xeon).", "r²SCAN response to a field in VASP, 4 runs (96 to 101 atoms): 696 to 1,174 s each on 16 vCPUs (AMD EPYC).", "r²SCAN+rVV10 force constants in VASP, 4 runs (96 to 101 atoms): 369 to 669 s each on 16 vCPUs (AMD EPYC, Intel Xeon).", "r²SCAN+rVV10 elastic constants in VASP, 6 runs (96 to 101 atoms): 582 to 1,274 s each on 16 vCPUs (AMD EPYC).", "HSE06 levels in VASP, 4 runs (96 to 101 atoms): 92 to 293 s each on 16 vCPUs (AMD EPYC).", "r²SCAN optical spectrum in VASP, 4 runs (96 to 101 atoms): 457 to 692 s each on 16 vCPUs (AMD EPYC, Intel Xeon)."]}